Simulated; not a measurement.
{"formula": "EuWO4", "space_group": "I4_1/a", "property": "relaxed structure and formation energy", "method": {"name": "r²SCAN", "program": "dft", "known_error": "On oxides and halides in our tests, it missed measured formation enthalpies by 0.07 eV per atom and volumes by 1% on average. Its competing phases and elements may have used any of our builds. Put on one zero, their energies agreed within 0.13 meV per atom in nine of ten, but about one magnetic run in fifty ended in another state."}, "notes": ["A learned potential took the relaxation's first steps, and DFT finished it. No distortion of lower symmetry was looked for, except any that an order of spins or orbitals brings, so the crystal may be unstable against one.", "The values with spin–orbit coupling rest on a further run, with no atom moved and the spins started along c. All the others leave it out.", "The hull is built from a list of measured and predicted phases of these elements, in the same method. Most of those were relaxed by a learned potential and then loosely by DFT, which in a few left the potential's cell as it was.", "In our tests the cohesive energies of 22 transition metals missed by 0.4 eV per atom on average, and a compound carries its elements' errors in proportion.", "The formation energy is relative to distorted bcc Eu (antiferromagnetic in r²SCAN), bcc W and O₂ molecules.", "r²SCAN can make the volume of a compound of divalent Eu 5% too small.", "Its two gaps alone don't show whether spin–orbit coupling has inverted the bands.", "With spin–orbit coupling a gap in r²SCAN is usually too narrow, unless the bands are inverted, so it needn't be nearer the real one than the gap without.", "r²SCAN can choose the wrong magnetic order, or give one to a crystal that really has none."], "structure": {"origin_choice": 2, "cell": {"a": 5.38, "c": 11.735}, "sites": [["Eu", "4a", 0, 0.25, 0.125], ["W", "4b", 0, 0.25, 0.625], ["O", "16f", 0.147, 0.012, 0.7085]], "relaxed_in": "r²SCAN", "before_relaxation": {"source": "a calculated one from the Open Quantum Materials Database", "space_group": "I4_1/a", "origin_choice": 2, "cell": {"a": 5.283, "c": 11.446}, "sites": [["Eu", "4a", 0, 0.25, 0.125], ["W", "4b", 0, 0.25, 0.625], ["O", "16f", 0.154, 0.0097, 0.7117]]}}, "values": {"formation_energy_eV_per_atom": -2.863, "energy_above_hull_meV_per_atom": 0, "cohesive_energy_eV_per_atom": 6.45, "band_gap_eV": 0.26, "gap_is_direct": true, "least_direct_gap_eV": 0.26, "density_g_per_cm3": 7.82, "volume_Å3_per_atom": 14.15, "magnetic_order": "ferromagnetic", "kind_of_order_is_decided_in_this_method": true, "net_moment_μB_per_formula_unit": 7.0, "formation_energy_with_spin_orbit_eV_per_atom": -2.855, "band_gap_with_spin_orbit_eV": 0.14, "dimensions_of_bonding": 3, "is_polar": false, "nearest_neighbours_Å": {"W–O": 1.8, "Eu–O": 2.54}, "neighbours": {"Eu": "8 O (4 at 2.54 and 4 at 2.56 Å) [EuO₈ triangular dodecahedron]", "W": "4 O at 1.80 Å [WO₄ tetrahedron, angles 107 to 114°]", "O": "1 W at 1.80 Å and 2 Eu at 2.54 and 2.56 Å"}, "shortest_distances_of_other_pairs_Å": {"Eu–W": 3.8, "Eu–Eu": 3.98, "W–W": 3.98}, "lowest_mixture_of_other_formulas": [{"formula": "Eu7W4O19", "space_group": "C2/m", "share_of_atoms": 0.645, "formation_energy_eV_per_atom": -2.938, "structure_is_by_analogy": true}, {"formula": "W9O26", "space_group": "P2/c", "share_of_atoms": 0.282, "formation_energy_eV_per_atom": -2.314, "structure_is_by_analogy": true}, {"formula": "Eu2WO6", "space_group": "P2/c", "share_of_atoms": 0.073, "formation_energy_eV_per_atom": -2.924, "structure_is_by_analogy": true}], "energy_above_that_mixture_meV_per_atom": -102}, "notes_on_the_results": {"notes": ["Through its 8 O, Eu shares edges with 4 Eu, and corners with 8 W. Through its 4 O, W shares corners with 8 Eu.", "Learned potentials relaxed some other structures of this formula and put them higher, and DFT didn't calculate them, so one may still be lower. The nearest is in space group P2/c, and is estimated to lie about 30 meV per atom higher.", "The relaxed crystal is itself among the listed phases, one built by analogy with a form of SrWO₄.", "The band gap is direct, at Γ. Both edges of the gap belong to the majority spin. The valence bands are as high at a point near k = (0.44, 0.51, 0.05), to within 0.01 eV. r²SCAN puts europium's filled 4f states too high, so the real gap may be much wider than r²SCAN's. Here k is in the reciprocal axes of the conventional cell."]}, "run_times": {"relaxation_and_ground_state": ["The learned potential PET-OMat, first guess at the structure, which DFT may not use (12 atoms): 13 s on 4 vCPUs (AMD EPYC).", "r²SCAN single point, 3 runs (12 atoms, spin-polarised): from 12 s (245 k-points) to 23 s (75 k-points) on 4 vCPUs, summing to 57 s.", "r²SCAN single point, 9 runs (spin-polarised): from 6 s (12 atoms, 256 k-points) to 80 s (48 atoms, 108 k-points) on 16 vCPUs (AMD EPYC), summing to 3.0 min.", "r²SCAN relaxation (12 atoms, 128 k-points, spin-polarised, 5 steps): 9 s on 16 vCPUs (AMD EPYC).", "r²SCAN single point (12 atoms, 128 k-points, spin-polarised, light settings): 23 s on 4 vCPUs (Intel Xeon).", "r²SCAN single point with band energies, 2 runs (12 atoms, 432 k-points, spin-polarised): 8 s (bands at 18 k-points) and 12 s (bands at 126 k-points) on 16 vCPUs (AMD EPYC).", "r²SCAN single point with band energies (12 atoms, 75 k-points, bands at 10 k-points, spin-polarised): 19 s on 4 vCPUs (Intel Xeon).", "r²SCAN+SOC single point with band energies, 2 runs (12 atoms, 75 k-points): 34 s (bands at 10 k-points) and 95 s (with a search for the band edges over many further k-points) on 16 vCPUs (AMD EPYC).", "Together these used 98 vCPU-minutes."]}}